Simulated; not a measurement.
{"formula": "Cu3(PO4)2", "space_group": "R3", "property": "band gap", "method": {"name": "HSE06, without phonons or spin–orbit coupling", "program": "dft", "known_error": "In our tests on nine magnetic oxides of copper, HSE06's gap was always wider than the measured one, by 1.4 eV on average."}, "notes": ["Whether the gap is direct is judged in the zone of the magnetic cell, which is twice as large as the crystal's primitive cell and folds its bands.", "Excitations within a partly filled d shell can absorb light far below this gap.", "The remaining notes are on the crystal's structure and ground state.", "r²SCAN can choose the wrong magnetic order, or give one to a crystal that really has none."], "caution": "The crystal's structure or ground state is in some doubt; see the notes after the results.", "structure": {"cell": {"a": 7.554, "c": 9.344}, "sites": [["Cu", "9b", 0.003, 0.7449, 0], ["P", "3a", 0, 0, 0.2551], ["P", "3a", 0, 0, 0.7494], ["O", "3a", 0, 0, 0.4126], ["O", "3a", 0, 0, 0.9264], ["O", "9b", 0.1922, 0.7444, 0.8556], ["O", "9b", 0.2052, 0.7619, 0.3739]], "relaxed_in": "r²SCAN", "starting_structure": "a guess, made by putting other elements into another crystal's structure, and relaxing or resizing it with learned potentials"}, "values": {"band_gap_eV": 3.45, "gap_type": "indirect", "least_direct_gap_eV": 3.52, "sizes_of_the_largest_moments_within_atomic_spheres_μB": {"Cu": 0.77}}, "measured": ["Measured on Cu3(PO4)2 (P-1): ordered moment 0.68 μB (for Cu)."], "ground_state": {"method": "r²SCAN", "program": "dft", "energy_above_hull_meV_per_atom": 86, "band_gap_eV": 1.22, "magnetic_order": "antiferromagnetic"}, "notes_on_the_results": {"notes": ["The remaining notes are on the crystal's structure and ground state.", "The crystal lies 86 meV per atom above another structure of this formula, one from the Materials Project in space group P-1."]}, "run_times": {"this_property": ["HSE06 single point with band energies (26 atoms, 24 k-points, bands at 6 k-points, spin-polarised): 3.3 min on 16 vCPUs (Intel Xeon)."]}}